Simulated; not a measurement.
{"formula": "Ba3Ge2P4", "space_group": "C2/c", "property": "orbital make-up of the electronic states", "method": {"name": "r²SCAN+rVV10, with Löwdin's projections of the states", "program": "our DFT code", "known_error": "In our tests on 61 crystals, our DFT code and VASP agreed within 0.05 eV on a centre and 1 point on a share nine times in ten, but another choice of orbitals often changes a share by 10 to 60% of itself, and typically moves a centre by 0.1 eV, or by 0.3 for an early metal's d and 0.7 for a metal's p."}, "notes": ["Our DFT code projects the states on free atoms' orbitals, made orthogonal by Löwdin's method, and our own script averages over energy, so counts and shares are approximate.", "A shell's centre is the mean energy of the middle 80% of its filled states, over all its element's atoms, and its marks are the means around their 10% and 90% points. Its count includes its share of the bonds, so a formally empty shell has one too.", "Energies are from the valence-band top, and states are counted down to −17 eV. A shell may have gaps between its marks, so its centre is a mean and needn't be a level. Weight in a distant band can pull a mark far out, and the centre too.", "The shares of the highest filled and the lowest empty state are means over any states that are degenerate with them. Those within 0.3 eV can differ, since a flatter band nearby can outweigh that state.", "The rest of the states lies in shells that aren't named, such as most elements' outer s, or in no orbital, as between the atoms. Most metals' empty p shells aren't projected on, so their neighbours' counts and shares take in part of that weight.", "The empty d shell of Ba is projected on for the shares, and not for the counts.", "The d shell of Ba is wide enough to take in part of the neighbours' states, so its weight in the filled states can be too high.", "These states are calculated without spin–orbit coupling, which would split Ba 5p."], "caution": "The crystal's structure or ground state is in some doubt; see the notes after the results.", "structure": {"cell": {"a": 15.617, "b": 8.895, "c": 7.4, "beta": 92.97}, "sites": [["Ba", "4e", 0, 0.0174, 0.25], ["Ba", "8f", 0.129, 0.3852, 0.584], ["Ge", "8f", 0.1883, 0.1525, 0.9942], ["P", "8f", 0.0622, 0.2772, 0.9963], ["P", "8f", 0.2128, 0.0618, 0.683]], "relaxed_in": "r²SCAN+rVV10", "starting_structure": "a calculated one from the Alexandria database"}, "values": {"filled_shells": {"Ba 5p": {"electrons_per_atom": 6.0, "centre_eV": -13.18, "lower_mark_eV": -13.6, "upper_mark_eV": -12.3}, "Ge 4s": {"electrons_per_atom": 1.3, "centre_eV": -9.25, "lower_mark_eV": -12.2, "upper_mark_eV": -4.2}, "Ge 4p": {"electrons_per_atom": 2.6, "centre_eV": null, "lower_mark_eV": null, "upper_mark_eV": -1.6}, "P 3p": {"electrons_per_atom": 4.3, "centre_eV": -1.85, "lower_mark_eV": -5.4, "upper_mark_eV": -0.5}}, "shares_within_0.3_eV_of_the_valence_band_top_percent": {"P 3p": 76, "Ba 5d": 9, "Ge 4p": 7, "Ge 4s": 2, "the rest": 5}, "shares_within_0.3_eV_of_the_conduction_band_bottom_percent": {"P 3p": 44, "Ge 4s": 18, "Ba 5d": 16, "Ge 4p": 10, "the rest": 12}, "shares_of_the_highest_filled_state_percent": {"P 3p": 71, "Ge 4p": 14, "Ba 5d": 8, "Ge 4s": 2, "the rest": 5}, "shares_of_the_lowest_empty_state_percent": {"P 3p": 44, "Ge 4s": 19, "Ba 5d": 17, "Ge 4p": 7, "the rest": 13}}, "ground_state": {"method": "r²SCAN+rVV10", "program": "our DFT code", "energy_above_hull_meV_per_atom": 94, "magnetic_order": "none"}, "notes_on_the_results": {"notes": ["Part of Ge 4p lies far down, among the s bands, which pull its lower mark down to −10.2 eV, and can pull its centre too, which comes out at −4.70 eV, so neither is given as a value.", "The highest energy at which Ba 5p holds most of the states is −12.74 eV, and the next band begins 0.50 eV above that.", "The remaining notes are on the crystal's structure and ground state.", "Another structure of this formula, one built by analogy with a form of Ba₃Si₂As₄, in space group C2/c too but with its atoms arranged differently, lies 89 meV per atom below the crystal.", "In r²SCAN+rVV10, a gap as narrow as this crystal's is often half the real one, or less."]}, "run_times": {"this_property": ["Our DFT code, r²SCAN+rVV10 single point with density of states, 2 runs (18 atoms, 4×4×4 k-mesh, 392-point k-mesh for the density of states): 60 to 87 s each on 16 vCPUs (Intel Xeon).", "Of these, the runs added for the analysis of the shells (methods run: r²SCAN+rVV10) used 16 vCPU-minutes.", "Of these, the runs added for the analysis of the band edges (methods run: r²SCAN+rVV10) used 23 vCPU-minutes.", "A calculation may also rest on runs that weren't added for it."]}}